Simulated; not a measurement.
{"formula": "Ag2RuF6", "space_group": "P4/mnc", "property": "a calculation that gave no result", "of": {"calculation": "magnetocrystalline anisotropy", "settings": {"functional": "r2SCAN", "self-consistent": true}}, "method": {"name": "magnetocrystalline anisotropy, for the crystal as relaxed in r²SCAN", "program": "dft"}, "notes": ["The remaining notes are on the crystal's structure and ground state.", "r²SCAN can choose the wrong magnetic order, or give one to a crystal that really has none."], "caution": "The crystal's structure or ground state is in some doubt; see the notes after the results.", "structure": {"cell": {"a": 5.857, "c": 7.698}, "sites": [["Ag", "4d", 0, 0.5, 0.25], ["Ru", "2a", 0, 0, 0], ["F", "4e", 0, 0, 0.244], ["F", "8h", 0.1482, 0.2989, 0]], "relaxed_in": "r²SCAN", "starting_structure": "a calculated one from the Alexandria database"}, "ground_state": {"method": "r²SCAN", "program": "dft", "energy_above_hull_meV_per_atom": 32, "magnetic_order": "antiferromagnetic"}, "notes_on_the_results": {"notes": ["The anisotropy is not settled, since letting the spins cant changes it by more than their canting explains, as where the runs fill the orbitals in different ways. The finest k-mesh has 64 points, with a smearing of 0.05 eV.", "The remaining notes are on the crystal's structure and ground state.", "The crystal lies 32 meV per atom above another structure of this formula, one from OQMD in space group P4_2/mnm.", "Without a U, the gap in r²SCAN of a compound with moments on an open d shell can be several times too narrow.", "The ground state leaves out spin–orbit coupling, which is strong on Ru, and can change or remove the moments, and with them the order and any gap."]}, "run_times": {"this_calculation": ["r²SCAN single point with force-theorem magnetic anisotropy, stopped by an error (18 atoms, 64 k-points, spin-polarised): 25 s on 16 vCPUs (AMD EPYC).", "r²SCAN single point (18 atoms, 64 k-points, spin-polarised): 54 s on 4 vCPUs (Intel Xeon).", "pymatgen, Ewald sums of magnetic dipoles: 1 s on 4 vCPUs (Intel Xeon).", "r²SCAN+SOC single point, 4 runs (18 atoms, 64 k-points): 72 s to 2.2 min each on 16 vCPUs, summing to 7.3 min.", "Together these used 2.1 vCPU-hours."]}}